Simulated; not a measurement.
{"formula": "Zr4IrGa", "space_group": "P4/mcc", "property": "electric field gradients and quadrupole couplings", "method": {"name": "r²SCAN", "program": "dft", "known_error": "These runs use the DFT code's usual PAW data, as the ground state did."}, "notes": ["The gradients are for atoms at rest. Vzz is the tensor's principal value of largest size. A coupling is the size of eQVzz/h, for the isotope's tabulated quadrupole moment Q (Stone, IAEA, INDC(NDS)-0833, 2021).", "Spin–orbit coupling is left out, which can move the gradients at and beside Ir. In our tests it moved some heavy elements' by next to nothing, and Bi's in Bi₂Se₃ by over half.", "The gradients are those of the magnetic state, whose order, uneven filling of the orbitals or slight distortion can give a site a gradient or an asymmetry that the structure's symmetry forbids. Where it makes a site's atoms differ, the largest is given. An NQR line leaves out the hyperfine field of that order, which would split it."], "caution": "Some of these results are doubtful; see the notes after them.", "structure": {"cell": {"a": 6.621, "c": 5.612}, "sites": [["Zr", "8m", 0.1573, 0.3306, 0], ["Ir", "2a", 0, 0, 0.25], ["Ga", "2c", 0.5, 0.5, 0.25]], "relaxed_in": "r²SCAN", "starting_structure": "a calculated one from the Alexandria database"}, "values": {"sites": {"Zr": {"Vzz_1e21_V_per_m2": 7.42, "asymmetry": 0.52, "isotope": "91Zr", "quadrupole_coupling_size_MHz": 31.6, "highest_NQR_line_MHz": 9.03}, "Ir": {"Vzz_1e21_V_per_m2": -26.6, "asymmetry": 0.0, "Vzz_axis": "along c (towards a neighbouring Ir)", "isotope": "191Ir", "quadrupole_coupling_size_MHz": 525, "highest_NQR_line_MHz": 263}, "Ga": {"Vzz_1e21_V_per_m2": 6.62, "asymmetry": 0.0, "isotope": "69Ga", "quadrupole_coupling_size_MHz": 27.4, "highest_NQR_line_MHz": 13.7}}}, "ground_state": {"method": "r²SCAN", "program": "dft", "energy_above_hull_meV_per_atom": 42, "magnetic_order": "antiferromagnetic", "kind_of_order_is_decided_in_this_method": false}, "notes_on_the_results": {"notes": ["By Löwdin's projections in the DFT code, Ir's d orbitals hold 7.97 electrons, and dxy + dx²−y² − (dxz + dyz)/2 − dz² is +0.04, with z along the axis of Vzz. These counts move charge from anions to cations, so they compare only between sites with like neighbours, and to about 0.03 electron. A positive imbalance makes Vzz more positive, but uneven p orbitals, which aren't counted, often outweigh it.", "The gradient at Ir is less sure than the known error says.", "At Zr and Ga, a coarser mesh of k-points may change the gradient by up to a quarter, or by 0.04 × 10²¹ V/m² where it is small.", "The remaining notes are on the crystal's structure and ground state.", "The magnetic order is undecided, since the lowest states are too close to rank with confidence. DFT often gives a metal weak moments that the real one lacks, so this one's may not be real."]}, "run_times": {"this_property": ["r²SCAN single point with electric field gradients (12 atoms, 768 k-points, spin-polarised): 6.2 min on 4 vCPUs (Intel Xeon).", "r²SCAN single point with electric field gradients on a coarser k-mesh as a check (12 atoms, 360 k-points, spin-polarised): 2.6 min on 4 vCPUs (Intel Xeon).", "r²SCAN single point (12 atoms, 360 k-points, spin-polarised): 59 s on 16 vCPUs (AMD EPYC).", "Together these used 51 vCPU-minutes."]}}